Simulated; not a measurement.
{"formula": "CrPd3", "space_group": "I4/mmm", "property": "orbital make-up of the electronic states", "method": {"name": "r²SCAN, with Löwdin's projections of the states", "program": "our DFT code", "known_error": "In our tests on 61 crystals, our DFT code and VASP agreed within 0.05 eV on a centre and 1 point on a share nine times in ten, but another choice of orbitals often changes a share by 10 to 60% of itself, and typically moves a centre by 0.1 eV, or by 0.3 for an early metal's d and 0.7 for a metal's p."}, "notes": ["Our DFT code projects the states on free atoms' orbitals, made orthogonal by Löwdin's method, and our own script averages over energy, so counts and shares are approximate.", "A shell's centre is the mean energy of the middle 80% of its filled states, over all its element's atoms, and its marks are the means around their 10% and 90% points. Its count includes its share of the bonds, so a formally empty shell has one too.", "Energies are from the Fermi level, and states are counted down to −12 eV, or −17 for Cr 3d. A shell may have gaps between its marks, so its centre is a mean and needn't be a level. Weight in a distant band can pull a mark far out, and the centre too.", "Densities of states are of both spins, and are converged to about 5%, except beside narrow peaks and in dips. Those at the Fermi level are averaged over about 0.1 eV, so beside a steep edge they take in its tail.", "The rest of the states lies in shells that aren't named, such as most elements' outer s, or in no orbital, as between the atoms. Most metals' empty p shells aren't projected on, so their neighbours' counts and shares take in part of that weight.", "The remaining notes are on the crystal's structure and ground state.", "r²SCAN puts the magnetic metals Cr, Fe and Co too low in energy beside many of their compounds, so one that has been made can seem unstable, most of all where that element is among its competing phases.", "r²SCAN can give a metal moments that are too large, or that the real one lacks, and can choose the wrong order."], "structure": {"cell": {"a": 3.887, "c": 15.626}, "sites": [["Cr", "4e", 0, 0, 0.1252], ["Pd", "4c", 0, 0.5, 0], ["Pd", "4d", 0, 0.5, 0.25], ["Pd", "4e", 0, 0, 0.3752]], "relaxed_in": "r²SCAN", "starting_structure": "a guess, made by putting other elements into another crystal's structure, and relaxing or resizing it with learned potentials"}, "values": {"filled_shells": {"Cr 3d": {"electrons_per_atom": 4.8, "centre_eV": -1.83, "lower_mark_eV": -4.3, "upper_mark_eV": -0.3}, "Pd 4d": {"electrons_per_atom": 9.3, "centre_eV": -2.8, "lower_mark_eV": -4.7, "upper_mark_eV": -0.7}}, "states_at_the_fermi_level_per_eV_per_atom": 1.27, "mean_states_per_eV_per_atom_in_ranges_from_the_fermi_level": {"−1.5 to 0 eV": 1.45, "−0.3 to 0 eV": 1.45, "0 to 0.3 eV": 0.85, "0 to 1.5 eV": 0.46}, "shares_at_the_fermi_level_percent": {"Pd 4d": 61, "Cr 3d": 32, "the rest": 7}, "states_at_the_fermi_level_per_eV_per_atom_of_its_element": {"Cr 3d": 1.63, "Pd 4d": 1.03}}, "ground_state": {"method": "r²SCAN", "program": "our DFT code", "energy_above_hull_meV_per_atom": 7, "magnetic_order": "antiferromagnetic"}, "notes_on_the_results": {"notes": ["Within 1.5 eV of the Fermi level the density of states, per eV and atom and averaged over about 0.1 eV, is highest (1.82) at the lower end of that range. Within 1.5 eV of the Fermi level it is lowest (0.27) at +0.80 eV.", "The remaining notes are on the crystal's structure and ground state.", "The crystal lies 7 meV per atom above another structure of this formula, one from the Materials Project in space group Pm-3m."]}, "run_times": {"this_property": ["Our DFT code, r²SCAN single point with density of states (16 atoms, 7×7×7 k-mesh, 2,028-point k-mesh for the density of states, spin-polarised): 2.5 min on 16 vCPUs (AMD EPYC)."]}}